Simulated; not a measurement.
{"formula": "Sc6Au5In", "space_group": "Immm", "property": "relaxed structure and formation energy", "method": {"name": "r²SCAN", "program": "our DFT code", "known_error": "On alloys and other crystals with few anions or none in our tests, it missed measured formation enthalpies by 0.05 eV per atom and volumes by 1.5% on average. Its competing phases and elements may have used any of our builds. Put on one zero, their energies agreed within 0.13 meV per atom in nine of ten, but about one magnetic run in fifty ended in another state."}, "notes": ["A learned potential took the relaxation's first steps, and DFT finished it. No distortion of lower symmetry was looked for, except any that an order of spins or orbitals brings, so the crystal may be unstable against one.", "The values with spin–orbit coupling rest on a further run, with no atom moved. All the others leave it out. In our tests on six compounds, our DFT code and VASP differed by 0.01 eV per atom on average in the coupling's effect on the formation energy.", "The hull is built from a list of measured and predicted phases of these elements, in the same method. Most of those were relaxed by a learned potential and then loosely by DFT, which in a few left the potential's cell as it was.", "In our tests the cohesive energies of 22 transition metals missed by 0.4 eV per atom on average, and a compound carries its elements' errors in proportion.", "The states at the Fermi level are averaged over about 0.1 eV.", "A label such as Sc1 counts that element's sites, in the structure's order.", "The formation energy is relative to hcp Sc (ferromagnetic in r²SCAN, unlike the real metal; the moments lower that metal by about 40 meV per Sc atom), fcc Au and tetragonal In.", "Our list of phases has no other structure of this formula, so none was compared."], "values": {"formation_energy_eV_per_atom": -0.799, "energy_above_hull_meV_per_atom": 14, "cohesive_energy_eV_per_atom": 4.44, "band_gap_eV": 0.0, "states_at_fermi_level_per_eV_per_atom": 0.59, "unenhanced_sommerfeld_coefficient_mJ_per_K2_per_mol_of_atoms": 1.39, "density_g_per_cm3": 9.55, "volume_Å3_per_atom": 19.84, "magnetic_order": "none", "formation_energy_with_spin_orbit_eV_per_atom": -0.827, "band_gap_with_spin_orbit_eV": 0.0, "states_at_fermi_level_with_spin_orbit_per_eV_per_atom": 0.58, "dimensions_of_bonding": 3, "is_polar": false, "nearest_neighbours_Å": {"Sc–Au": 2.86, "Sc–In": 3.01}, "neighbours": {"Sc1": "6 Au (2 at 2.86, 2 at 2.89 and 2 at 2.92 Å), 2 In at 3.01 Å and 6 Sc (1 at 3.22, 4 at 3.46 and 1 at 3.63 Å)", "Sc2": "7 Au at 2.90 to 3.05 Å, 1 In at 3.04 Å and 6 Sc at 3.30 to 3.50 Å", "Au1": "8 Sc (4 at 2.89 and 4 at 3.00 Å), 4 Au at 3.42 Å and 2 In at 3.42 Å", "Au2": "8 Sc (2 at 2.90, 2 at 2.92 and 4 at 2.93 Å) and 4 Au (2 at 3.42 and 2 at 3.43 Å)", "Au3": "8 Sc (2 at 2.86, 4 at 2.98 and 2 at 3.05 Å), 2 In at 3.26 Å and 2 Au at 3.43 Å", "In": "8 Sc (4 at 3.01 and 4 at 3.04 Å) and 6 Au (4 at 3.26 and 2 at 3.42 Å)"}, "lowest_mixture_of_other_formulas": [{"formula": "ScAu", "space_group": "Cmcm", "share_of_atoms": 0.708, "formation_energy_eV_per_atom": -0.86, "structure_is_by_analogy": true}, {"formula": "Sc5Au2In4", "space_group": "Pbam", "share_of_atoms": 0.229, "formation_energy_eV_per_atom": -0.695, "structure_is_by_analogy": true}, {"formula": "Sc2Au", "space_group": "Pnma", "share_of_atoms": 0.062, "formation_energy_eV_per_atom": -0.715, "structure_is_from": "the Materials Project"}], "energy_above_that_mixture_meV_per_atom": 14}, "structure": {"cell": {"a": 4.801, "b": 6.846, "c": 14.488}, "sites": [["Sc", "4g", 0, 0.2352, 0], ["Sc", "8l", 0, 0.2558, 0.3283], ["Au", "2b", 0, 0.5, 0.5], ["Au", "4i", 0, 0, 0.1684], ["Au", "4j", 0.5, 0, 0.3477], ["In", "2c", 0.5, 0.5, 0]], "relaxed_in": "r²SCAN", "before_relaxation": {"source": "a calculated one from the Alexandria database", "space_group": "Immm", "cell": {"a": 4.831, "b": 6.885, "c": 14.56}, "sites": [["Sc", "4g", 0, 0.2359, 0], ["Sc", "8l", 0, 0.2556, 0.3287], ["Au", "2b", 0, 0.5, 0.5], ["Au", "4i", 0, 0, 0.1677], ["Au", "4j", 0.5, 0, 0.3461], ["In", "2c", 0.5, 0.5, 0]]}}, "notes_on_the_results": {"notes": ["The ScAu in the mixture lies 5 meV per atom below a measured form, which is in space group Pm-3m (COD 1510291).", "The relaxed crystal is itself among the listed phases, one from Alexandria.", "No lower state came from starting with parallel spins."]}, "run_times": {"relaxation_and_ground_state": ["The learned potential PET-MAD, first guess at the structure, which DFT may not use (12 atoms): 19 s on 4 vCPUs (AMD EPYC).", "Our DFT code, r²SCAN single point, 4 runs (12 atoms): from 10 s (135 k-points, light settings) to 29 s (135 k-points, spin-polarised, light settings) on 4 vCPUs (AMD EPYC), summing to 78 s.", "Our DFT code, r²SCAN single point (12 atoms, 432 k-points): 12 s on 16 vCPUs (AMD EPYC).", "Our DFT code, r²SCAN relaxation, 2 runs (12 atoms): 12 s (160 k-points, 5 steps) and 18 s (432 k-points, 4 steps) on 16 vCPUs (AMD EPYC).", "Our DFT code, r²SCAN single point with band energies (12 atoms, 192 k-points, bands at 175 k-points): 18 s on 16 vCPUs (AMD EPYC).", "Our DFT code, r²SCAN single point with density of states (12 atoms, 72 k-points, 576-point k-mesh for the density of states): 12 s on 16 vCPUs (AMD EPYC).", "Our DFT code, r²SCAN+SOC single point with density of states (12 atoms, 72 k-points, 576-point k-mesh for the density of states): 36 s on 16 vCPUs (AMD EPYC).", "Together these used 35 vCPU-minutes."]}}